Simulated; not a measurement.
{"material": "In₀.₆₈₇₅Ga₀.₃₁₂₅As/ZnTe on MgS₀.₅Te₀.₅(110)", "family": "junctions between semiconductors of different families", "design": {"substrate": "MgS0.5Te0.5", "face": "110", "first": "In0.6875Ga0.3125As", "second": "ZnTe"}, "junction": "In₀.₆₈₇₅Ga₀.₃₁₂₅As/ZnTe on MgS₀.₅Te₀.₅(110)", "substrate": "MgS0.5Te0.5", "face": "110", "method": "VASP. Each layer is strained to the substrate's lattice and relaxed in r²SCAN+rVV10. Its band edges are HSE06's, plus the shift that spin–orbit coupling gives the valence edge in r²SCAN. A superlattice of the two, relaxed in r²SCAN, lines them up. An alloy's conduction edge is the centre of its lowest unfolded valley. Its valence edge comes from the centre of its cell's three top levels, split again by the standard three-band formula, with its parents' calculated splitting under this strain and the cell's own strength of spin–orbit coupling.", "check_against_measurements": {"summary": "Against 14 measured junctions between families, the barrier for holes missed by 0.38 eV on average and by up to 0.75. Ten have germanium or its tin alloy as one side, six of them from one laboratory, and all ten steps came out too large in size. Only two join a III–V to a II–VI, and both came out about 0.2 eV too small. The other two, with silicon and copper chloride, came out 0.6 eV too small, and silicon-rich layers were left out of these rules after that was seen. Ten were measured on (001), where the offset depends on the interface's make-up, and all were calculated on (110). Barriers for electrons missed by 0.34 on average, their changes were no better than predicting none, and the gaps weren't scored.", "properties": {"barrier for holes": {"bar": "missed, with values 0.38 eV off on average against a bar of 0.34, though its error in a change is 0.17 where predicting no change has 0.49", "least_change_taken_as_resolved": "0.65 eV"}}, "failed": {"barrier for electrons": "an error in a change of 0.34 eV, against a bar of 0.17 and 0.33 for predicting no change"}}, "limits": "The atoms are at rest and the interfaces abrupt. Each layer is taken as coherent and uniform, whether or not it could be grown so. This method's gaps are mostly too small, by up to about 0.3 eV in cubic III–V compounds, 0.5 in cubic II–VI ones and 0.9 in ZnO, so it can close a narrow gap that is really open. Real interfaces between families mix and dope each other, which is left out. Against the centre of the top levels in cells of 256 atoms, in r²SCAN without spin–orbit coupling, an alloy's valence edge was mostly within 0.04 eV, but up to 0.12 too low in alloys of very unlike anions, whose highest, partly localised level lay up to 0.18 above it. The small cell also mixes the valleys, so the conduction edge can lie 0.3 eV above the cell's lowest level, and is then uncertain by about 0.1.", "definition": "A barrier is the step in energy that a carrier meets in passing from the first layer into the second, as the mean of the superlattice's two interfaces. For electrons it is the second layer's conduction edge less the first's, and for holes the first layer's valence edge less the second's.", "barriers_eV": {"HSE06": {"electrons": 1.634, "holes": 0.344}, "HSE06 with spin–orbit coupling": {"electrons": 1.634, "holes": 0.143}}, "alignment_as_calculated": "of type I, with both carriers in the first layer, though its smaller barrier is near enough to zero for the method's error to change the type", "first_layer": {"material": "In0.6875Ga0.3125As", "cell": "one special quasirandom structure of 32 atoms", "unstrained_a_by_Vegards_law_A": 5.95, "mean_strain_in_plane_percent": 1.66, "strain_along_growth_axis_percent": -1.0, "mean_tensile_stress_in_plane_GPa": 2.0, "mean_bond_lengths_A": {"Ga–As": 2.504, "In–As": 2.642}, "band_gap_eV": {"HSE06": 0.3, "HSE06 with spin–orbit coupling": 0.23}, "HSE06_valleys_above_conduction_edge_eV": {"Γ": [0.0], "L": [0.97, 0.98, 1.21, 1.2], "X": [1.7, 1.7, 1.61], "Δ": [1.74, 1.74, 1.69]}, "splitting_of_top_two_valence_bands_from_its_parents_under_this_strain_eV": 0.136, "small_cells_own_highest_level_above_the_valence_edge_eV": 0.011, "structure_before_relaxing": {"cell_A": [[8.555, 0.0, 0.0], [0.0, 12.098, 0.0], [0.0, 0.0, 8.332]], "symbols": ["In", "As", "In", "As", "Ga", "As", "In", "As", "In", "As", "In", "As", "In", "As", "Ga", "As", "In", "As", "In", "As", "In", "As", "In", "As", "In", "As", "Ga", "As", "Ga", "As", "Ga", "As"], "positions_A": [[0.0, 0.0, 1.041], [0.0, 1.512, 3.124], [2.139, 3.024, 3.124], [2.139, 4.537, 1.041], [0.0, 0.0, 5.207], [0.0, 1.512, 7.29], [2.139, 3.024, 7.29], [2.139, 4.537, 5.207], [0.0, 6.049, 1.041], [0.0, 7.561, 3.124], [2.139, 9.074, 3.124], [2.139, 10.586, 1.041], [0.0, 6.049, 5.207], [0.0, 7.561, 7.29], [2.139, 9.074, 7.29], [2.139, 10.586, 5.207], [4.277, 0.0, 1.041], [4.277, 1.512, 3.124], [6.416, 3.024, 3.124], [6.416, 4.537, 1.041], [4.277, 0.0, 5.207], [4.277, 1.512, 7.29], [6.416, 3.024, 7.29], [6.416, 4.537, 5.207], [4.277, 6.049, 1.041], [4.277, 7.561, 3.124], [6.416, 9.074, 3.124], [6.416, 10.586, 1.041], [4.277, 6.049, 5.207], [4.277, 7.561, 7.29], [6.416, 9.074, 7.29], [6.416, 10.586, 5.207]]}, "structure_after_relaxing": {"cell_A": [[8.555, 0.0, 0.0], [0.0, 12.098, 0.0], [0.0, 0.0, 8.33]], "symbols": ["In", "As", "In", "As", "Ga", "As", "In", "As", "In", "As", "In", "As", "In", "As", "Ga", "As", "In", "As", "In", "As", "In", "As", "In", "As", "In", "As", "Ga", "As", "Ga", "As", "Ga", "As"], "positions_A": [[-0.02, -0.097, 1.027], [0.001, 1.406, 3.232], [2.137, 3.014, 3.165], [2.127, 4.576, 1.044], [-0.016, -0.082, 5.226], [-0.012, 1.434, 7.185], [2.135, 3.022, 7.249], [2.242, 4.696, 5.205], [-0.018, 6.109, 1.018], [-0.098, 7.657, 3.123], [2.14, 9.055, 3.156], [2.149, 10.481, 0.945], [-0.016, 6.113, 5.226], [0.004, 7.739, 7.286], [2.132, 9.079, 7.247], [2.042, 10.595, 5.294], [4.296, -0.101, 1.024], [4.275, 1.469, 3.124], [6.417, 3.005, 3.168], [6.428, 4.545, 1.035], [4.293, -0.096, 5.223], [4.283, 1.498, 7.289], [6.416, 3.011, 7.251], [6.315, 4.667, 5.22], [4.296, 6.114, 1.021], [4.376, 7.604, 3.223], [6.421, 9.057, 3.161], [6.403, 10.4, 1.045], [4.299, 6.14, 5.223], [4.276, 7.685, 7.186], [6.423, 9.066, 7.255], [6.509, 10.513, 5.208]]}}, "second_layer": {"material": "ZnTe", "cell": "four atoms", "unstrained_a_by_Vegards_law_A": 6.087, "mean_strain_in_plane_percent": -0.62, "strain_along_growth_axis_percent": 0.44, "mean_tensile_stress_in_plane_GPa": -0.6, "mean_bond_lengths_A": {"Zn–Te": 2.629}, "band_gap_eV": {"HSE06": 2.278, "HSE06 with spin–orbit coupling": 2.007}, "HSE06_valleys_above_conduction_edge_eV": {"Γ": [0.0], "L": [0.42, 0.42, 0.34, 0.34], "Δ": [0.66, 0.66, 0.6], "X": [0.74, 0.74, 0.63]}, "r2SCAN_splitting_of_top_two_valence_bands_eV": 0.044, "structure_before_relaxing": {"cell_A": [[4.277, 0.0, 0.0], [0.0, 6.049, 0.0], [0.0, 0.0, 4.32]], "symbols": ["Zn", "Te", "Zn", "Te"], "positions_A": [[0.0, 0.0, 1.08], [0.0, 1.512, 3.24], [2.139, 3.024, 3.24], [2.139, 4.537, 1.08]]}, "structure_after_relaxing": {"cell_A": [[4.277, 0.0, 0.0], [0.0, 6.049, 0.0], [0.0, 0.0, 4.323]], "symbols": ["Zn", "Te", "Zn", "Te"], "positions_A": [[0.0, 0.005, 1.081], [-0.0, 1.507, 3.242], [2.139, 3.03, 3.242], [2.139, 4.532, 1.081]]}}, "superlattice_before_relaxing": {"cell_A": [[8.555, 0.0, 0.0], [0.0, 12.098, 0.0], [0.0, 0.0, 33.954]], "symbols": ["In", "As", "In", "As", "Ga", "As", "In", "As", "In", "As", "In", "As", "In", "As", "Ga", "As", "In", "As", "In", "As", "In", "As", "In", "As", "In", "As", "Ga", "As", "Ga", "As", "Ga", "As", "In", "As", "In", "As", "Ga", "As", "In", "As", "In", "As", "In", "As", "In", "As", "Ga", "As", "In", "As", "In", "As", "In", "As", "In", "As", "In", "As", "Ga", "As", "Ga", "As", "Ga", "As", "Zn", "Te", "Zn", "Te", "Zn", "Te", "Zn", "Te", "Zn", "Te", "Zn", "Te", "Zn", "Te", "Zn", "Te", "Zn", "Te", "Zn", "Te", "Zn", "Te", "Zn", "Te", "Zn", "Te", "Zn", "Te", "Zn", "Te", "Zn", "Te", "Zn", "Te", "Zn", "Te", "Zn", "Te", "Zn", "Te", "Zn", "Te", "Zn", "Te", "Zn", "Te", "Zn", "Te", "Zn", "Te", "Zn", "Te", "Zn", "Te", "Zn", "Te", "Zn", "Te", "Zn", "Te", "Zn", "Te", "Zn", "Te"], "positions_A": [[8.535, 12.001, 1.027], [0.001, 1.406, 3.232], [2.137, 3.014, 3.165], [2.127, 4.576, 1.044], [8.539, 12.016, 5.226], [8.543, 1.434, 7.185], [2.135, 3.022, 7.249], [2.242, 4.696, 5.205], [8.537, 6.109, 1.018], [8.456, 7.657, 3.123], [2.14, 9.055, 3.156], [2.149, 10.481, 0.945], [8.539, 6.113, 5.226], [0.004, 7.739, 7.286], [2.132, 9.079, 7.247], [2.042, 10.595, 5.294], [4.296, 11.997, 1.024], [4.275, 1.469, 3.124], [6.417, 3.005, 3.168], [6.428, 4.545, 1.035], [4.293, 12.002, 5.223], [4.283, 1.498, 7.289], [6.416, 3.011, 7.251], [6.315, 4.667, 5.22], [4.296, 6.114, 1.021], [4.376, 7.604, 3.223], [6.421, 9.057, 3.161], [6.403, 10.4, 1.045], [4.299, 6.14, 5.223], [4.276, 7.685, 7.186], [6.423, 9.066, 7.255], [6.509, 10.513, 5.208], [8.535, 12.001, 9.357], [0.001, 1.406, 11.562], [2.137, 3.014, 11.496], [2.127, 4.576, 9.374], [8.539, 12.016, 13.557], [8.543, 1.434, 15.515], [2.135, 3.022, 15.579], [2.242, 4.696, 13.535], [8.537, 6.109, 9.349], [8.456, 7.657, 11.453], [2.14, 9.055, 11.486], [2.149, 10.481, 9.275], [8.539, 6.113, 13.556], [0.004, 7.739, 15.616], [2.132, 9.079, 15.578], [2.042, 10.595, 13.624], [4.296, 11.997, 9.355], [4.275, 1.469, 11.454], [6.417, 3.005, 11.498], [6.428, 4.545, 9.366], [4.293, 12.002, 13.554], [4.283, 1.498, 15.62], [6.416, 3.011, 15.581], [6.315, 4.667, 13.55], [4.296, 6.114, 9.351], [4.376, 7.604, 11.553], [6.421, 9.057, 11.491], [6.403, 10.4, 9.375], [4.299, 6.14, 13.553], [4.276, 7.685, 15.517], [6.423, 9.066, 15.585], [6.509, 10.513, 13.538], [0.0, 0.005, 17.741], [0.0, 1.507, 19.903], [2.139, 3.03, 19.903], [2.139, 4.532, 17.741], [0.0, 0.005, 22.065], [0.0, 1.507, 24.226], [2.139, 3.03, 24.226], [2.139, 4.532, 22.065], [0.0, 0.005, 26.388], [0.0, 1.507, 28.55], [2.139, 3.03, 28.55], [2.139, 4.532, 26.388], [0.0, 0.005, 30.711], [0.0, 1.507, 32.873], [2.139, 3.03, 32.873], [2.139, 4.532, 30.711], [0.0, 6.054, 17.741], [0.0, 7.556, 19.903], [2.139, 9.079, 19.903], [2.139, 10.581, 17.741], [0.0, 6.054, 22.065], [0.0, 7.556, 24.226], [2.139, 9.079, 24.226], [2.139, 10.581, 22.065], [0.0, 6.054, 26.388], [0.0, 7.556, 28.55], [2.139, 9.079, 28.55], [2.139, 10.581, 26.388], [0.0, 6.054, 30.711], [0.0, 7.556, 32.873], [2.139, 9.079, 32.873], [2.139, 10.581, 30.711], [4.277, 0.005, 17.741], [4.277, 1.507, 19.903], [6.416, 3.03, 19.903], [6.416, 4.532, 17.741], [4.277, 0.005, 22.065], [4.277, 1.507, 24.226], [6.416, 3.03, 24.226], [6.416, 4.532, 22.065], [4.277, 0.005, 26.388], [4.277, 1.507, 28.55], [6.416, 3.03, 28.55], [6.416, 4.532, 26.388], [4.277, 0.005, 30.711], [4.277, 1.507, 32.873], [6.416, 3.03, 32.873], [6.416, 4.532, 30.711], [4.277, 6.054, 17.741], [4.277, 7.556, 19.903], [6.416, 9.079, 19.903], [6.416, 10.581, 17.741], [4.277, 6.054, 22.065], [4.277, 7.556, 24.226], [6.416, 9.079, 24.226], [6.416, 10.581, 22.065], [4.277, 6.054, 26.388], [4.277, 7.556, 28.55], [6.416, 9.079, 28.55], [6.416, 10.581, 26.388], [4.277, 6.054, 30.711], [4.277, 7.556, 32.873], [6.416, 9.079, 32.873], [6.416, 10.581, 30.711]]}, "superlattice_after_relaxing": {"cell_A": [[8.555, 0.0, 0.0], [0.0, 12.098, 0.0], [0.0, 0.0, 33.954]], "symbols": ["In", "As", "In", "As", "Ga", "As", "In", "As", "In", "As", "In", "As", "In", "As", "Ga", "As", "In", "As", "In", "As", "In", "As", "In", "As", "In", "As", "Ga", "As", "Ga", "As", "Ga", "As", "In", "As", "In", "As", "Ga", "As", "In", "As", "In", "As", "In", "As", "In", "As", "Ga", "As", "In", "As", "In", "As", "In", "As", "In", "As", "In", "As", "Ga", "As", "Ga", "As", "Ga", "As", "Zn", "Te", "Zn", "Te", "Zn", "Te", "Zn", "Te", "Zn", "Te", "Zn", "Te", "Zn", "Te", "Zn", "Te", "Zn", "Te", "Zn", "Te", "Zn", "Te", "Zn", "Te", "Zn", "Te", "Zn", "Te", "Zn", "Te", "Zn", "Te", "Zn", "Te", "Zn", "Te", "Zn", "Te", "Zn", "Te", "Zn", "Te", "Zn", "Te", "Zn", "Te", "Zn", "Te", "Zn", "Te", "Zn", "Te", "Zn", "Te", "Zn", "Te", "Zn", "Te", "Zn", "Te", "Zn", "Te", "Zn", "Te"], "positions_A": [[8.539, 11.966, 1.212], [0.004, 1.43, 3.33], [2.139, 3.014, 3.163], [2.137, 4.485, 0.986], [8.545, 11.991, 5.284], [8.548, 1.417, 7.228], [2.14, 3.006, 7.252], [2.246, 4.689, 5.212], [8.532, 5.961, 1.105], [8.46, 7.636, 3.112], [2.142, 9.049, 3.149], [2.141, 10.506, 0.967], [8.544, 6.107, 5.24], [0.005, 7.715, 7.316], [2.133, 9.056, 7.276], [2.044, 10.56, 5.315], [4.294, 11.966, 1.123], [4.276, 1.478, 3.172], [6.418, 3.003, 3.16], [6.42, 4.435, 0.957], [4.295, 11.976, 5.253], [4.285, 1.476, 7.318], [6.419, 2.992, 7.252], [6.319, 4.659, 5.223], [4.304, 5.96, 1.194], [4.38, 7.596, 3.267], [6.427, 9.052, 3.189], [6.412, 10.419, 1.117], [4.302, 6.132, 5.266], [4.281, 7.667, 7.228], [6.429, 9.047, 7.287], [6.515, 10.488, 5.245], [8.541, 11.985, 9.395], [0.004, 1.386, 11.593], [2.14, 2.991, 11.502], [2.132, 4.552, 9.383], [8.54, 11.998, 13.59], [8.549, 1.384, 15.565], [2.141, 2.927, 15.494], [2.243, 4.681, 13.538], [8.539, 6.083, 9.384], [8.458, 7.621, 11.499], [2.142, 9.024, 11.501], [2.152, 10.463, 9.301], [8.537, 6.09, 13.627], [-0.001, 7.667, 15.727], [2.122, 8.985, 15.517], [2.043, 10.572, 13.635], [4.297, 11.983, 9.396], [4.276, 1.44, 11.51], [6.417, 2.981, 11.513], [6.43, 4.517, 9.378], [4.295, 11.987, 13.633], [4.275, 1.436, 15.738], [6.408, 2.919, 15.538], [6.315, 4.641, 13.571], [4.3, 6.087, 9.383], [4.382, 7.577, 11.58], [6.427, 9.033, 11.487], [6.408, 10.387, 9.392], [4.302, 6.122, 13.59], [4.277, 7.626, 15.571], [6.43, 8.977, 15.473], [6.51, 10.496, 13.513], [-0.0, 0.035, 17.582], [-0.003, 1.498, 19.812], [2.134, 3.039, 19.888], [2.131, 4.634, 17.777], [-0.005, 0.031, 22.008], [-0.002, 1.52, 24.187], [2.135, 3.044, 24.212], [2.134, 4.54, 22.049], [-0.004, 0.025, 26.355], [-0.003, 1.527, 28.52], [2.137, 3.05, 28.534], [2.135, 4.554, 26.369], [-0.002, 0.025, 30.681], [0.0, 1.547, 32.841], [2.137, 3.124, 32.937], [2.136, 4.547, 30.698], [-0.002, 6.209, 17.666], [-0.004, 7.58, 19.919], [2.139, 9.08, 19.903], [2.137, 10.552, 17.715], [-0.005, 6.064, 22.057], [-0.002, 7.58, 24.203], [2.138, 9.098, 24.196], [2.137, 10.609, 22.039], [-0.004, 6.077, 26.357], [-0.002, 7.59, 28.505], [2.139, 9.108, 28.526], [2.137, 10.602, 26.358], [-0.0, 6.07, 30.64], [-0.001, 7.625, 32.76], [2.139, 9.167, 32.911], [2.139, 10.605, 30.688], [4.267, 0.026, 17.687], [4.275, 1.511, 19.874], [6.417, 3.039, 19.894], [6.415, 4.644, 17.795], [4.274, 0.032, 22.044], [4.275, 1.527, 24.205], [6.415, 3.041, 24.213], [6.414, 4.538, 22.053], [4.276, 0.023, 26.358], [4.278, 1.532, 28.508], [6.416, 3.053, 28.527], [6.414, 4.554, 26.365], [4.276, 0.023, 30.653], [4.276, 1.561, 32.787], [6.417, 3.101, 32.9], [6.416, 4.551, 30.687], [4.27, 6.214, 17.567], [4.276, 7.567, 19.858], [6.411, 9.09, 19.879], [6.408, 10.558, 17.675], [4.275, 6.066, 22.02], [4.276, 7.573, 24.186], [6.413, 9.102, 24.198], [6.41, 10.608, 22.031], [4.275, 6.079, 26.356], [4.277, 7.585, 28.519], [6.414, 9.115, 28.556], [6.413, 10.598, 26.372], [4.275, 6.073, 30.672], [4.278, 7.612, 32.817], [6.416, 9.165, 32.985], [6.413, 10.601, 30.739]]}, "run_times": ["r²SCAN+rVV10 relaxation of a strained layer in VASP, 2 runs (4 to 32 atoms): 206 to 1,367 s each on 16 vCPUs (AMD EPYC).", "r²SCAN and HSE06 levels of a strained layer in VASP, 2 runs (4 to 32 atoms): 203 to 1,994 s each on 16 vCPUs (AMD EPYC, Intel Xeon).", "r²SCAN levels of a strained layer, without and with spin–orbit coupling, in VASP, 2 runs (4 to 32 atoms): 60 to 1,006 s each on 16 vCPUs (AMD EPYC).", "r²SCAN relaxation of the superlattice in VASP (128 atoms): 3,361 s on 60 vCPUs (AMD EPYC)."]}